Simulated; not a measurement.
{"formula": "SrTeSe3", "space_group": "Pnma", "property": "Bader charges", "method": {"name": "r²SCAN+rVV10, with Bader's analysis of the density", "program": "our DFT code", "known_error": "In our tests on over 100 crystals, our DFT code's and VASP's mean charges of an element differed by 0.01 e in the median, and by about 0.3 e at most, in perchlorates, where our DFT code's match a calculation with all the electrons."}, "notes": ["Sites are numbered by element in the order of the structure's list, and are given only where an element's atoms differ by 0.05 e or more.", "A Bader charge is not an oxidation state: in a salt it's usually smaller, and in an alloy it also counts how the atoms share the space.", "Our own script averages the atoms' charges, and gives any maximum of the density on a bond between two like atoms of a non-metal or metalloid to those atoms.", "The values leave out spin–orbit coupling.", "The remaining notes are on the crystal's structure and ground state.", "The ground state's band edges weren't searched for again with spin–orbit coupling, so its gap with that may be too wide. The ground state's two gaps alone don't show whether spin–orbit coupling has inverted the bands."], "caution": "The crystal's structure or ground state is in some doubt; see the notes after the results.", "structure": {"cell": {"a": 8.624, "b": 4.186, "c": 14.919}, "sites": [["Sr", "4c", 0.0916, 0.25, 0.1743], ["Te", "4c", 0.3311, 0.25, 0.9357], ["Se", "4c", 0.1867, 0.25, 0.7819], ["Se", "4c", 0.3603, 0.25, 0.4996], ["Se", "4c", 0.4711, 0.25, 0.1231]], "relaxed_in": "r²SCAN+rVV10", "starting_structure": "a calculated one from the Alexandria database"}, "values": {"mean_charges_e": {"Sr": 1.53, "Te": 0.86, "Se": -0.8}, "charges_of_unlike_sites_e": {"Se1": -0.93, "Se2": -0.75, "Se3": -0.71}, "mean_basin_volumes_Å3": {"Sr": 19.4, "Te": 22.8, "Se": 30.8}}, "ground_state": {"method": "r²SCAN+rVV10", "program": "our DFT code", "energy_above_hull_meV_per_atom": 23, "magnetic_order": "none"}, "notes_on_the_results": {"notes": ["The remaining notes are on the crystal's structure and ground state.", "The crystal lies 23 meV per atom above another structure of this formula, one built by analogy with a form of SrBiSe₃, in space group P2_12_12_1.", "In r²SCAN+rVV10, a gap as narrow as this crystal's is often half the real one, or less."]}, "run_times": {"this_property": ["Our DFT code, r²SCAN+rVV10 single point with Bader charges (20 atoms, 72 k-points): 23 s on 16 vCPUs (AMD EPYC)."]}}